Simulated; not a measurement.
{"formula": "SiO2", "space_group": "C222", "property": "Raman spectrum", "method": {"name": "harmonic modes at Γ, from force constants, Born charges and Raman tensors by perturbation theory in r²SCAN, with Placzek's formula for a powder's areas at 532 nm and 300 K, off resonance", "program": "The DFT code, with our own scripts for the modes, their symmetries and their areas", "known_error": "In our tests on 40 insulators, half of 110 measured Raman lines were met within 1.4%, and nine in ten within 7%; the line of largest area was the one that is measured strongest in 8 of 10 crystals (whose spectra we took from memory), and no efficiency was set against a measured one."}, "notes": ["Strongest means of largest area. Widths aren't calculated, and a narrow line may stand taller.", "Only a few kinds of bond are examined in naming a mode's motion, so it may also stretch others.", "Stability away from Γ wasn't calculated.", "The remaining notes are on the crystal's structure and ground state.", "The gap in r²SCAN is typically 20 to 30% too narrow, by our tests."], "caution": "Some of these results are doubtful; see the notes after them.", "structure": {"cell": {"a": 16.459, "b": 20.191, "c": 5.041}, "sites": [["Si", "8l", 0.0927, 0.1204, 0.5584], ["Si", "8l", 0.0922, 0.2782, 0.5646], ["Si", "8l", 0.1857, 0.0756, 0.0547], ["Si", "8l", 0.1883, 0.3113, 0.066], ["O", "4e", 0.2106, 0, 0], ["O", "4h", 0, 0.0998, 0.5], ["O", "4h", 0, 0.2988, 0.5], ["O", "4k", 0.25, 0.25, 0.0344], ["O", "8l", 0.1037, 0.1994, 0.5276], ["O", "8l", 0.1135, 0.3008, 0.8631], ["O", "8l", 0.1136, 0.0984, 0.8575], ["O", "8l", 0.1535, 0.0836, 0.3556], ["O", "8l", 0.1536, 0.3152, 0.3643], ["O", "8l", 0.2348, 0.3796, 0.0033]], "relaxed_in": "r²SCAN", "starting_structure": "a calculated one from the Materials Project"}, "values": {"lines_allowed_by_symmetry": 141, "strongest_line_cm-1": 275, "strongest_line_percent_of_area": 13, "strongest_line_efficiency_1e-9_per_cm_per_sr": 5.7, "total_efficiency_1e-9_per_cm_per_sr": 44, "lines": [{"frequency_cm-1": 31, "symmetry": "B3", "area_percent_of_strongest": null, "kinetic_energy_and_motion": "O 77%, Si 23%"}, {"frequency_cm-1": 38, "symmetry": "B1", "area_percent_of_strongest": null, "kinetic_energy_and_motion": "O 77%, Si 23%"}, {"frequency_cm-1": 41, "symmetry": "B2", "area_percent_of_strongest": null, "kinetic_energy_and_motion": "O 75%, Si 25%"}, {"frequency_cm-1": 54, "symmetry": "B3", "area_percent_of_strongest": 28, "kinetic_energy_and_motion": "O 73%, Si 27%"}, {"frequency_cm-1": 65, "symmetry": "B2", "area_percent_of_strongest": 2, "kinetic_energy_and_motion": "O 85%, Si 15%"}, {"frequency_cm-1": 69, "symmetry": "A", "area_percent_of_strongest": 9, "kinetic_energy_and_motion": "O 91%"}, {"frequency_cm-1": 71, "symmetry": "A", "area_percent_of_strongest": 3, "kinetic_energy_and_motion": "O 62%, Si 38%"}, {"frequency_cm-1": 78, "symmetry": "B2", "area_percent_of_strongest": "<1", "kinetic_energy_and_motion": "O 83%, Si 17%"}, {"frequency_cm-1": 84, "symmetry": "A", "area_percent_of_strongest": 11, "kinetic_energy_and_motion": "O 71%, Si 29%"}, {"frequency_cm-1": 91, "symmetry": "B3", "area_percent_of_strongest": "<1", "kinetic_energy_and_motion": "O 63%, Si 37%"}, {"frequency_cm-1": 95, "symmetry": "B1", "area_percent_of_strongest": 1, "kinetic_energy_and_motion": "O 67%, Si 33%"}, {"frequency_cm-1": 100, "symmetry": "A", "area_percent_of_strongest": 77, "kinetic_energy_and_motion": "O 56%, Si 44%"}, {"frequency_cm-1": 109, "symmetry": "B1", "area_percent_of_strongest": 11, "kinetic_energy_and_motion": "O 61%, Si 39%"}, {"frequency_cm-1": 130, "symmetry": "B3", "area_percent_of_strongest": 4, "kinetic_energy_and_motion": "O 66%, Si 34%"}, {"frequency_cm-1": 132, "symmetry": "B2", "area_percent_of_strongest": "<1", "kinetic_energy_and_motion": "O 61%, Si 39%"}, {"frequency_cm-1": 135, "symmetry": "B1", "area_percent_of_strongest": "<1", "kinetic_energy_and_motion": "O 89%"}, {"frequency_cm-1": 143, "symmetry": "A", "area_percent_of_strongest": 11, "kinetic_energy_and_motion": "O 86%"}, {"frequency_cm-1": 152, "symmetry": "B1", "area_percent_of_strongest": "<1", "kinetic_energy_and_motion": "O 78%, Si 22%"}, {"frequency_cm-1": 158, "symmetry": "B3", "area_percent_of_strongest": "<1", "kinetic_energy_and_motion": "O 82%, Si 18%"}, {"frequency_cm-1": 160, "symmetry": "B2", "area_percent_of_strongest": 2, "kinetic_energy_and_motion": "O 82%, Si 18%"}, {"frequency_cm-1": 167, "symmetry": "B1", "area_percent_of_strongest": 2, "kinetic_energy_and_motion": "O 70%, Si 30%"}, {"frequency_cm-1": 173, "symmetry": "B3", "area_percent_of_strongest": "<1", "kinetic_energy_and_motion": "O 81%, Si 19%"}, {"frequency_cm-1": 185, "symmetry": "A", "area_percent_of_strongest": 9, "kinetic_energy_and_motion": "O 92%"}, {"frequency_cm-1": 189, "symmetry": "B3", "area_percent_of_strongest": "<1", "kinetic_energy_and_motion": "O 80%, Si 20%"}, {"frequency_cm-1": 192, "symmetry": "B2", "area_percent_of_strongest": "<1", "kinetic_energy_and_motion": "O 65%, Si 35%"}, {"frequency_cm-1": 198, "symmetry": "B3", "area_percent_of_strongest": "<1", "kinetic_energy_and_motion": "O 74%, Si 26%"}, {"frequency_cm-1": 199, "symmetry": "B1", "area_percent_of_strongest": 1, "kinetic_energy_and_motion": "O 75%, Si 25%"}, {"frequency_cm-1": 220, "symmetry": "B2", "area_percent_of_strongest": "<1", "kinetic_energy_and_motion": "O 84%, Si 16%"}, {"frequency_cm-1": 222, "symmetry": "B1", "area_percent_of_strongest": 7, "kinetic_energy_and_motion": "O 82%, Si 18%"}, {"frequency_cm-1": 225, "symmetry": "A", "area_percent_of_strongest": 42, "kinetic_energy_and_motion": "O 80%, Si 20%"}, {"frequency_cm-1": 242, "symmetry": "A", "area_percent_of_strongest": 42, "kinetic_energy_and_motion": "O 81%, Si 19%"}, {"frequency_cm-1": 248, "symmetry": "B2", "area_percent_of_strongest": "<1", "kinetic_energy_and_motion": "O 92%"}, {"frequency_cm-1": 258, "symmetry": "B2", "area_percent_of_strongest": "<1", "kinetic_energy_and_motion": "O 59%, Si 41%"}, {"frequency_cm-1": 260, "symmetry": "B3", "area_percent_of_strongest": "<1", "kinetic_energy_and_motion": "O 88%"}, {"frequency_cm-1": 264, "symmetry": "B1", "area_percent_of_strongest": "<1", "kinetic_energy_and_motion": "O 89%"}, {"frequency_cm-1": 275, "symmetry": "A", "area_percent_of_strongest": 100, "kinetic_energy_and_motion": "O 85%, Si 15%"}, {"frequency_cm-1": 279, "symmetry": "B1", "area_percent_of_strongest": "<1", "kinetic_energy_and_motion": "O 91%"}, {"frequency_cm-1": 288, "symmetry": "B3", "area_percent_of_strongest": "<1", "kinetic_energy_and_motion": "O 93%"}, {"frequency_cm-1": 295, "symmetry": "B1", "area_percent_of_strongest": "<1", "kinetic_energy_and_motion": "O 87%"}, {"frequency_cm-1": 298, "symmetry": "B3", "area_percent_of_strongest": 1, "kinetic_energy_and_motion": "O 87%"}, {"frequency_cm-1": 309, "symmetry": "B2", "area_percent_of_strongest": 1, "kinetic_energy_and_motion": "O 78%, Si 22%"}, {"frequency_cm-1": 316, "symmetry": "A", "area_percent_of_strongest": 42, "kinetic_energy_and_motion": "O 74%, Si 26%"}, {"frequency_cm-1": 317, "symmetry": "B3", "area_percent_of_strongest": "<1", "kinetic_energy_and_motion": "O 83%, Si 17%"}, {"frequency_cm-1": 318, "symmetry": "B1", "area_percent_of_strongest": "<1", "kinetic_energy_and_motion": "O 74%, Si 26%"}, {"frequency_cm-1": 322, "symmetry": "B2", "area_percent_of_strongest": 2, "kinetic_energy_and_motion": "O 93%"}, {"frequency_cm-1": 334, "symmetry": "A", "area_percent_of_strongest": 56, "kinetic_energy_and_motion": "O 92%"}, {"frequency_cm-1": 337, "symmetry": "B2", "area_percent_of_strongest": "<1", "kinetic_energy_and_motion": "O 90%"}, {"frequency_cm-1": 346, "symmetry": "B2", "area_percent_of_strongest": "<1", "kinetic_energy_and_motion": "O 77%, Si 23%"}, {"frequency_cm-1": 348, "symmetry": "B3", "area_percent_of_strongest": "<1", "kinetic_energy_and_motion": "Si 52%, O 48%"}, {"frequency_cm-1": 356, "symmetry": "B1", "area_percent_of_strongest": 3, "kinetic_energy_and_motion": "O 86%"}, {"frequency_cm-1": 357, "symmetry": "A", "area_percent_of_strongest": 2, "kinetic_energy_and_motion": "O 91%"}, {"frequency_cm-1": 358, "symmetry": "B3", "area_percent_of_strongest": "<1", "kinetic_energy_and_motion": "O 88%"}, {"frequency_cm-1": 365, "symmetry": "B1", "area_percent_of_strongest": 1, "kinetic_energy_and_motion": "O 91%"}, {"frequency_cm-1": 370, "symmetry": "A", "area_percent_of_strongest": 74, "kinetic_energy_and_motion": "O 87%"}, {"frequency_cm-1": 384, "symmetry": "B2", "area_percent_of_strongest": "<1", "kinetic_energy_and_motion": "O 70%, Si 30%"}, {"frequency_cm-1": 387, "symmetry": "A", "area_percent_of_strongest": 85, "kinetic_energy_and_motion": "O 79%, Si 21%"}, {"frequency_cm-1": 388, "symmetry": "B1", "area_percent_of_strongest": "<1", "kinetic_energy_and_motion": "O 82%, Si 18%"}, {"frequency_cm-1": 401, "symmetry": "B3", "area_percent_of_strongest": "<1", "kinetic_energy_and_motion": "O 74%, Si 26%"}, {"frequency_cm-1": 406, "symmetry": "B3", "area_percent_of_strongest": "<1", "kinetic_energy_and_motion": "O 85%, Si 15%"}, {"frequency_cm-1": 407, "symmetry": "A", "area_percent_of_strongest": 10, "kinetic_energy_and_motion": "O 81%, Si 19%"}, {"frequency_cm-1": 409, "symmetry": "B1", "area_percent_of_strongest": "<1", "kinetic_energy_and_motion": "O 70%, Si 30%"}, {"frequency_cm-1": 414, "symmetry": "B2", "area_percent_of_strongest": "<1", "kinetic_energy_and_motion": "O 81%, Si 19%"}, {"frequency_cm-1": 415, "symmetry": "B1", "area_percent_of_strongest": 2, "kinetic_energy_and_motion": "O 73%, Si 27%"}, {"frequency_cm-1": 417, "symmetry": "B2", "area_percent_of_strongest": "<1", "kinetic_energy_and_motion": "O 59%, Si 41%"}, {"frequency_cm-1": 419, "symmetry": "A", "area_percent_of_strongest": 4, "kinetic_energy_and_motion": "O 74%, Si 26%"}, {"frequency_cm-1": 435, "symmetry": "B2", "area_percent_of_strongest": "<1", "kinetic_energy_and_motion": "O 91%"}, {"frequency_cm-1": 436, "symmetry": "A", "area_percent_of_strongest": 55, "kinetic_energy_and_motion": "O 86%"}, {"frequency_cm-1": 438, "symmetry": "B3", "area_percent_of_strongest": "<1", "kinetic_energy_and_motion": "O 74%, Si 26%"}, {"frequency_cm-1": 449, "symmetry": "B1", "area_percent_of_strongest": "<1", "kinetic_energy_and_motion": "O 68%, Si 32%"}, {"frequency_cm-1": 449, "symmetry": "B3", "area_percent_of_strongest": "<1", "kinetic_energy_and_motion": "O 77%, Si 23%"}, {"frequency_cm-1": 450, "symmetry": "B3", "area_percent_of_strongest": "<1", "kinetic_energy_and_motion": "O 67%, Si 33%"}, {"frequency_cm-1": 451, "symmetry": "B2", "area_percent_of_strongest": "<1", "kinetic_energy_and_motion": "O 71%, Si 29%"}, {"frequency_cm-1": 452, "symmetry": "B1", "area_percent_of_strongest": "<1", "kinetic_energy_and_motion": "O 66%, Si 34%"}, {"frequency_cm-1": 453, "symmetry": "A", "area_percent_of_strongest": 2, "kinetic_energy_and_motion": "O 71%, Si 29%"}, {"frequency_cm-1": 460, "symmetry": "A", "area_percent_of_strongest": 1, "kinetic_energy_and_motion": "O 85%"}, {"frequency_cm-1": 465, "symmetry": "B2", "area_percent_of_strongest": "<1", "kinetic_energy_and_motion": "O 90%"}, {"frequency_cm-1": 466, "symmetry": "B3", "area_percent_of_strongest": "<1", "kinetic_energy_and_motion": "O 72%, Si 28%"}, {"frequency_cm-1": 467, "symmetry": "B1", "area_percent_of_strongest": "<1", "kinetic_energy_and_motion": "O 69%, Si 31%"}, {"frequency_cm-1": 515, "symmetry": "B1", "area_percent_of_strongest": "<1", "kinetic_energy_and_motion": "O 61%, Si 39%"}, {"frequency_cm-1": 517, "symmetry": "B3", "area_percent_of_strongest": "<1", "kinetic_energy_and_motion": "O 51%, Si 49%"}, {"frequency_cm-1": 533, "symmetry": "B2", "area_percent_of_strongest": "<1", "kinetic_energy_and_motion": "O 57%, Si 43%"}, {"frequency_cm-1": 559, "symmetry": "A", "area_percent_of_strongest": "<1", "kinetic_energy_and_motion": "O 56%, Si 44%"}, {"frequency_cm-1": 562, "symmetry": "B1", "area_percent_of_strongest": "<1", "kinetic_energy_and_motion": "Si 63%, O 37%"}, {"frequency_cm-1": 570, "symmetry": "B2", "area_percent_of_strongest": "<1", "kinetic_energy_and_motion": "O 60%, Si 40%"}, {"frequency_cm-1": 574, "symmetry": "B3", "area_percent_of_strongest": "<1", "kinetic_energy_and_motion": "O 55%, Si 45%"}, {"frequency_cm-1": 624, "symmetry": "A", "area_percent_of_strongest": 4, "kinetic_energy_and_motion": "Si 60%, O 40%"}, {"frequency_cm-1": 651, "symmetry": "B1", "area_percent_of_strongest": "<1", "kinetic_energy_and_motion": "Si 75%, O 25%"}, {"frequency_cm-1": 705, "symmetry": "B2", "area_percent_of_strongest": "<1", "kinetic_energy_and_motion": "Si 70%, O 30%"}, {"frequency_cm-1": 711, "symmetry": "A", "area_percent_of_strongest": 4, "kinetic_energy_and_motion": "Si 70%, O 30%"}, {"frequency_cm-1": 712, "symmetry": "B3", "area_percent_of_strongest": "<1", "kinetic_energy_and_motion": "Si 73%, O 27%"}, {"frequency_cm-1": 731, "symmetry": "B2", "area_percent_of_strongest": "<1", "kinetic_energy_and_motion": "Si 79%, O 21%"}, {"frequency_cm-1": 767, "symmetry": "B3", "area_percent_of_strongest": "<1", "kinetic_energy_and_motion": "Si 77%, O 23%"}, {"frequency_cm-1": 777, "symmetry": "A", "area_percent_of_strongest": 4, "kinetic_energy_and_motion": "Si 89%; stretches Si–O"}, {"frequency_cm-1": 777, "symmetry": "B1", "area_percent_of_strongest": 3, "kinetic_energy_and_motion": "Si 81%, O 19%"}, {"frequency_cm-1": 781, "symmetry": "B2", "area_percent_of_strongest": "<1", "kinetic_energy_and_motion": "Si 88%; stretches Si–O"}, {"frequency_cm-1": 781, "symmetry": "B1", "area_percent_of_strongest": "<1", "kinetic_energy_and_motion": "Si 86%; stretches Si–O"}, {"frequency_cm-1": 782, "symmetry": "B3", "area_percent_of_strongest": "<1", "kinetic_energy_and_motion": "Si 91%"}, {"frequency_cm-1": 784, "symmetry": "B1", "area_percent_of_strongest": "<1", "kinetic_energy_and_motion": "Si 86%; stretches Si–O"}, {"frequency_cm-1": 788, "symmetry": "A", "area_percent_of_strongest": 2, "kinetic_energy_and_motion": "Si 86%; stretches Si–O"}, {"frequency_cm-1": 790, "symmetry": "B2", "area_percent_of_strongest": "<1", "kinetic_energy_and_motion": "Si 86%; stretches Si–O"}, {"frequency_cm-1": 791, "symmetry": "B3", "area_percent_of_strongest": "<1", "kinetic_energy_and_motion": "Si 84%, O 16%; stretches Si–O"}, {"frequency_cm-1": 793, "symmetry": "A", "area_percent_of_strongest": 3, "kinetic_energy_and_motion": "Si 90%; stretches Si–O"}, {"frequency_cm-1": 798, "symmetry": "B2", "area_percent_of_strongest": "<1", "kinetic_energy_and_motion": "Si 85%, O 15%"}, {"frequency_cm-1": 801, "symmetry": "A", "area_percent_of_strongest": 4, "kinetic_energy_and_motion": "Si 85%; stretches Si–O"}, {"frequency_cm-1": 802, "symmetry": "B3", "area_percent_of_strongest": "<1", "kinetic_energy_and_motion": "Si 83%, O 17%; stretches Si–O"}, {"frequency_cm-1": 806, "symmetry": "B1", "area_percent_of_strongest": "<1", "kinetic_energy_and_motion": "Si 83%, O 17%; stretches Si–O"}, {"frequency_cm-1": 806, "symmetry": "B2", "area_percent_of_strongest": 2, "kinetic_energy_and_motion": "Si 82%, O 18%; stretches Si–O"}, {"frequency_cm-1": 810, "symmetry": "A", "area_percent_of_strongest": 6, "kinetic_energy_and_motion": "Si 82%, O 18%; stretches Si–O"}, {"frequency_cm-1": 817, "symmetry": "A", "area_percent_of_strongest": 7, "kinetic_energy_and_motion": "Si 82%, O 18%; stretches Si–O"}, {"frequency_cm-1": 1081, "symmetry": "B3", "area_percent_of_strongest": "<1", "kinetic_energy_and_motion": "O 76%, Si 24%; stretches Si–O"}, {"frequency_cm-1": 1081, "symmetry": "B2", "area_percent_of_strongest": "<1", "kinetic_energy_and_motion": "O 76%, Si 24%; stretches Si–O"}, {"frequency_cm-1": 1081, "symmetry": "B1", "area_percent_of_strongest": "<1", "kinetic_energy_and_motion": "O 76%, Si 24%; stretches Si–O"}, {"frequency_cm-1": 1082, "symmetry": "A", "area_percent_of_strongest": "<1", "kinetic_energy_and_motion": "O 77%, Si 23%; stretches Si–O"}, {"frequency_cm-1": 1082, "symmetry": "B3", "area_percent_of_strongest": "<1", "kinetic_energy_and_motion": "O 77%, Si 23%; stretches Si–O"}, {"frequency_cm-1": 1082, "symmetry": "B2", "area_percent_of_strongest": "<1", "kinetic_energy_and_motion": "O 77%, Si 23%; stretches Si–O"}, {"frequency_cm-1": 1083, "symmetry": "A", "area_percent_of_strongest": 4, "kinetic_energy_and_motion": "O 76%, Si 24%; stretches Si–O"}, {"frequency_cm-1": 1084, "symmetry": "B1", "area_percent_of_strongest": "<1", "kinetic_energy_and_motion": "O 76%, Si 24%; stretches Si–O"}, {"frequency_cm-1": 1090, "symmetry": "B1", "area_percent_of_strongest": "<1", "kinetic_energy_and_motion": "O 76%, Si 24%; stretches Si–O"}, {"frequency_cm-1": 1094, "symmetry": "B3", "area_percent_of_strongest": "<1", "kinetic_energy_and_motion": "O 76%, Si 24%; stretches Si–O"}, {"frequency_cm-1": 1095, "symmetry": "A", "area_percent_of_strongest": "<1", "kinetic_energy_and_motion": "O 77%, Si 23%; stretches Si–O"}, {"frequency_cm-1": 1097, "symmetry": "B1", "area_percent_of_strongest": "<1", "kinetic_energy_and_motion": "O 76%, Si 24%; stretches Si–O"}, {"frequency_cm-1": 1098, "symmetry": "B2", "area_percent_of_strongest": "<1", "kinetic_energy_and_motion": "O 76%, Si 24%; stretches Si–O"}, {"frequency_cm-1": 1102, "symmetry": "B3", "area_percent_of_strongest": "<1", "kinetic_energy_and_motion": "O 78%, Si 22%; stretches Si–O"}, {"frequency_cm-1": 1103, "symmetry": "B2", "area_percent_of_strongest": "<1", "kinetic_energy_and_motion": "O 78%, Si 22%; stretches Si–O"}, {"frequency_cm-1": 1108, "symmetry": "B3", "area_percent_of_strongest": "<1", "kinetic_energy_and_motion": "O 78%, Si 22%; stretches Si–O"}, {"frequency_cm-1": 1108, "symmetry": "B1", "area_percent_of_strongest": "<1", "kinetic_energy_and_motion": "O 78%, Si 22%; stretches Si–O"}, {"frequency_cm-1": 1157, "symmetry": "B1", "area_percent_of_strongest": "<1", "kinetic_energy_and_motion": "O 96%; stretches Si–O"}, {"frequency_cm-1": 1169, "symmetry": "B3", "area_percent_of_strongest": "<1", "kinetic_energy_and_motion": "O 92%; stretches Si–O"}, {"frequency_cm-1": 1174, "symmetry": "B2", "area_percent_of_strongest": "<1", "kinetic_energy_and_motion": "O 88%; stretches Si–O"}, {"frequency_cm-1": 1181, "symmetry": "B3", "area_percent_of_strongest": "<1", "kinetic_energy_and_motion": "O 88%; stretches Si–O"}, {"frequency_cm-1": 1183, "symmetry": "B1", "area_percent_of_strongest": "<1", "kinetic_energy_and_motion": "O 85%; stretches Si–O"}, {"frequency_cm-1": 1185, "symmetry": "A", "area_percent_of_strongest": "<1", "kinetic_energy_and_motion": "O 84%, Si 16%; stretches Si–O"}, {"frequency_cm-1": 1191, "symmetry": "B2", "area_percent_of_strongest": "<1", "kinetic_energy_and_motion": "O 85%; stretches Si–O"}, {"frequency_cm-1": 1209, "symmetry": "A", "area_percent_of_strongest": "<1", "kinetic_energy_and_motion": "O 77%, Si 23%; stretches Si–O"}, {"frequency_cm-1": 1220, "symmetry": "B1", "area_percent_of_strongest": "<1", "kinetic_energy_and_motion": "O 80%, Si 20%; stretches Si–O"}, {"frequency_cm-1": 1222, "symmetry": "B2", "area_percent_of_strongest": 1, "kinetic_energy_and_motion": "O 74%, Si 26%; stretches Si–O"}, {"frequency_cm-1": 1225, "symmetry": "B3", "area_percent_of_strongest": "<1", "kinetic_energy_and_motion": "O 76%, Si 24%; stretches Si–O"}, {"frequency_cm-1": 1239, "symmetry": "B1", "area_percent_of_strongest": "<1", "kinetic_energy_and_motion": "O 73%, Si 27%; stretches Si–O"}, {"frequency_cm-1": 1242, "symmetry": "A", "area_percent_of_strongest": "<1", "kinetic_energy_and_motion": "O 75%, Si 25%; stretches Si–O"}, {"frequency_cm-1": 1245, "symmetry": "B2", "area_percent_of_strongest": "<1", "kinetic_energy_and_motion": "O 76%, Si 24%; stretches Si–O"}, {"frequency_cm-1": 1246, "symmetry": "B3", "area_percent_of_strongest": "<1", "kinetic_energy_and_motion": "O 75%, Si 25%; stretches Si–O"}], "optical_modes_by_where_symmetry_allows_them": {"Raman": "34A", "Raman and infrared": "36B1 + 35B2 + 36B3"}, "mean_electronic_permittivity": 1.95}, "measured": ["Measured on SiO2 (amorphous): electronic permittivity 2.25.", "Measured on SiO2 (phase not stated): electronic permittivity 2.3 (from n squared).", "Measured on SiO2 (amorphous): electronic permittivity 2.13."], "ground_state": {"method": "r²SCAN", "program": "dft", "energy_above_hull_meV_per_atom": 13, "magnetic_order": "none"}, "notes_on_the_results": {"notes": ["Its lines under 50 cm⁻¹ aren't counted among the strongest, in the shares or in the efficiencies. They lie close to the laser's own line, and their areas go nearly as the inverse square of an unsure frequency. As calculated, and in percent of the strongest line above 50 cm⁻¹, those areas are 3 at 31, under 1 at 38 and 3 at 41 cm⁻¹.", "The line at 387 cm⁻¹ is 85% as strong as the strongest, so a small error could make them change places.", "For the three strongest lines above 50 cm⁻¹, the sites with at least 15% of the kinetic energy are: none in the A line at 275 cm⁻¹; O8 (25%) and O10 (18%) in the A line at 387 cm⁻¹; Si4 (23%), O9 (17%), Si2 (17%) and O6 (16%) in the A line at 100 cm⁻¹. An element's sites are numbered in the structure's order.", "Polar modes are given at their transverse frequencies, with only the Raman area that is scattered within about 15 cm⁻¹ of those. Their longitudinal and oblique waves scatter at other frequencies, up to 1277 cm⁻¹, and are left out of the lines, the total and the shares.", "The remaining notes are on the crystal's structure and ground state.", "The crystal lies 13 meV per atom above another structure of this formula, a measured one (COD 9005017) in space group P3_221."]}, "run_times": {"this_property": ["r²SCAN DFPT Γ-point phonons, permittivity and Born charges with their ground state (48 atoms, 12 k-points, further k-points of its own for the field's response): 2.4 min on 16 vCPUs (AMD EPYC).", "r²SCAN DFPT Raman tensors and χ⁽²⁾ with their ground state (48 atoms, 4 k-points, 32-point k-mesh for the density and further k-points of its own for the field's response): 5.4 min on 16 vCPUs (Intel Xeon).", "Together these used 2.1 vCPU-hours."]}}